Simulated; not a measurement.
{"formula": "BaTiV2O8", "space_group": "P-3m1", "property": "infrared spectrum", "method": {"name": "r²SCAN, from the harmonic vibrations at Γ and the Born charges", "program": "dft", "known_error": "In our tests of r²SCAN on 200 measured infrared and Raman lines of 41 crystals, half of the frequencies were within 1.6% and nine in ten within 7%, soft ones worst, but no intensity was compared with a measurement."}, "notes": ["By symmetry, the optical modes are 4A1g + 5Eg, seen in Raman spectra alone; 5A2u + 6Eu, seen in infrared spectra alone; and A1u + A2g, seen in neither.", "Only a few kinds of bond are examined in naming a mode's motion, so it may also stretch others.", "The lines are at their harmonic, transverse frequencies. Stability away from Γ wasn't calculated. Intensities are areas, averaged over directions and for a mole of the formula as it's written. A relative one has the largest as 100, and is null where symmetry forbids the line. Brackets give the direction of the field that is absorbed. Only the main shares of the kinetic energy are given.", "The remaining notes are on the crystal's structure and ground state.", "In our tests on thirteen oxides of pentavalent V, the gap in r²SCAN was from 13% narrower than the measured one to 30% wider, and more often wider."], "caution": "Some of these results are doubtful; see the notes after them.", "values": {"infrared_active_lines": 11, "strongest_line_cm-1": 715, "its_intensity_km_per_mol": 9635, "total_intensity_km_per_mol": 21640, "highest_polar_longitudinal_frequency_cm-1": 985, "lines": [{"frequency_cm-1": 15, "symmetry": "A2g", "relative_intensity": null, "raman_active": false, "kinetic_energy": "O 100%", "motion": "turns VO₄ groups"}, {"frequency_cm-1": 46, "symmetry": "Eu (⊥ c)", "relative_intensity": 0, "raman_active": false, "kinetic_energy": "Ba 60%, O 21%"}, {"frequency_cm-1": 98, "symmetry": "Eg", "relative_intensity": null, "raman_active": true, "kinetic_energy": "O 87%", "motion": "turns VO₄ groups"}, {"frequency_cm-1": 127, "symmetry": "A1u", "relative_intensity": null, "raman_active": false, "kinetic_energy": "O 100%", "motion": "turns VO₄ groups"}, {"frequency_cm-1": 132, "symmetry": "A2u (∥ c)", "relative_intensity": 3, "raman_active": false, "kinetic_energy": "Ba 65%, O 20%, V 16%"}, {"frequency_cm-1": 165, "symmetry": "Eu (⊥ c)", "relative_intensity": 0, "raman_active": false, "kinetic_energy": "O 91%", "motion": "turns VO₄ groups"}, {"frequency_cm-1": 197, "symmetry": "Eg", "relative_intensity": null, "raman_active": true, "kinetic_energy": "O 78%, V 22%", "motion": "shifts VO₄ groups"}, {"frequency_cm-1": 222, "symmetry": "A1g", "relative_intensity": null, "raman_active": true, "kinetic_energy": "V 67%, O 33%", "motion": "shifts VO₄ groups"}, {"frequency_cm-1": 234, "symmetry": "Eu (⊥ c)", "relative_intensity": 69, "raman_active": false, "kinetic_energy": "Ti 68%, O 31%", "motion": "stretches Ti–O"}, {"frequency_cm-1": 302, "symmetry": "Eu (⊥ c)", "relative_intensity": 1, "raman_active": false, "kinetic_energy": "O 97%", "motion": "bends VO₄ groups"}, {"frequency_cm-1": 322, "symmetry": "A2u (∥ c)", "relative_intensity": 0, "raman_active": false, "kinetic_energy": "O 48%, V 27%, Ti 25%", "motion": "bends VO₄ groups"}, {"frequency_cm-1": 368, "symmetry": "Eg", "relative_intensity": null, "raman_active": true, "kinetic_energy": "O 99%", "motion": "bends VO₄ groups"}, {"frequency_cm-1": 412, "symmetry": "A1g", "relative_intensity": null, "raman_active": true, "kinetic_energy": "O 97%", "motion": "bends VO₄ groups"}, {"frequency_cm-1": 415, "symmetry": "Eu (⊥ c)", "relative_intensity": 8, "raman_active": false, "kinetic_energy": "O 72%, V 24%", "motion": "bends VO₄ groups"}, {"frequency_cm-1": 416, "symmetry": "Eg", "relative_intensity": null, "raman_active": true, "kinetic_energy": "O 67%, V 33%", "motion": "bends VO₄ groups"}, {"frequency_cm-1": 429, "symmetry": "A2u (∥ c)", "relative_intensity": 13, "raman_active": false, "kinetic_energy": "Ti 61%, O 36%"}, {"frequency_cm-1": 715, "symmetry": "Eu (⊥ c)", "relative_intensity": 100, "raman_active": false, "kinetic_energy": "O 58%, V 38%", "motion": "stretches V–O antisymmetrically"}, {"frequency_cm-1": 718, "symmetry": "Eg", "relative_intensity": null, "raman_active": true, "kinetic_energy": "O 68%, V 32%", "motion": "stretches V–O antisymmetrically"}, {"frequency_cm-1": 859, "symmetry": "A2u (∥ c)", "relative_intensity": 29, "raman_active": false, "kinetic_energy": "O 76%, V 23%", "motion": "stretches V–O antisymmetrically"}, {"frequency_cm-1": 951, "symmetry": "A1g", "relative_intensity": null, "raman_active": true, "kinetic_energy": "O 80%, V 20%", "motion": "stretches V–O"}, {"frequency_cm-1": 954, "symmetry": "A2u (∥ c)", "relative_intensity": 0, "raman_active": false, "kinetic_energy": "O 89%", "motion": "stretches V–O"}, {"frequency_cm-1": 988, "symmetry": "A1g", "relative_intensity": null, "raman_active": true, "kinetic_energy": "O 90%", "motion": "stretches V–O"}]}, "structure": {"cell": {"a": 5.505, "c": 7.115}, "sites": [["Ba", "1a", 0, 0, 0], ["Ti", "1b", 0, 0, 0.5], ["V", "2d", "1/3", "2/3", 0.2603], ["O", "2d", "1/3", "2/3", 0.029], ["O", "6i", 0.1607, 0.8393, 0.3331]], "relaxed_in": "r²SCAN", "starting_structure": "a calculated one, made by putting other elements into a structure from the Materials Project or the Crystallography Open Database and relaxing it with the learned potential PET-OMat"}, "ground_state": {"method": "r²SCAN", "program": "dft", "energy_above_hull_meV_per_atom": 0, "magnetic_order": "none"}, "notes_on_the_results": {"notes": ["The Born charges, as means over directions and each element's atoms, are 2.76 for Ba, 7.67 for Ti, 4.54 for V and −2.44 for O. A line's dipole needn't follow from the mean Born charges, since their principal values run from −6.02 to −0.92 for O.", "The lowest vibration at Γ, at 15 cm⁻¹, is too near zero to tell whether the crystal would distort."]}, "run_times": {"this_property": ["r²SCAN DFPT Γ-point phonons, permittivity and Born charges with their ground state (12 atoms, 100 k-points, further k-points of its own for the field's response): 25 s on 16 vCPUs (AMD EPYC)."]}}